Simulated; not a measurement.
{"formula": "Ce2MgNi2", "space_group": "P4/mbm", "property": "magnetic ground state among collinear orders", "method": {"name": "r²SCAN", "program": "dft", "known_error": "On compounds of Ce, Yb and the actinides in our tests, it told rightly whether a magnet has a net moment or is an antiferromagnet in 29 of 41, and gave moments to 30 of 43 that have no magnetic order."}, "notes": ["The moments are spins alone, and a site's is that within a sphere whose radius is about 0.4 of its atom's shortest bond.", "The polarisation is averaged over about 0.1 eV.", "Moments that are too large can reverse the polarisation's sign, as they do in iron.", "r²SCAN leaves the 4f electron of trivalent Ce at the Fermi level, which can make an insulator a metal. A partly filled 4f shell has several states in r²SCAN, and a calculation can end in one that is up to 0.1 eV per atom above the lowest.", "In our tests r²SCAN made most magnetic metals' net moments too large, a few by over half. A weak moment can be several times too large, and even a large one may not be real.", "The moment on Ce is the spin alone, without the orbital moment, which opposes the spin and is usually larger."], "caution": "Some of these results are doubtful; see the notes after them.", "structure": {"cell": {"a": 7.573, "c": 3.549}, "sites": [["Ce", "4g", 0.1695, 0.6695, 0], ["Mg", "2b", 0, 0, 0.5], ["Ni", "4h", 0.3727, 0.8727, 0.5]], "relaxed_in": "r²SCAN", "starting_structure": "a calculated one from the Materials Project"}, "values": {"magnetic_order": "ferromagnetic", "kind_of_order_is_decided_in_this_method": false, "net_moment_μB_per_formula_unit": 1.15, "magnetisation_T": 0.13, "site_moments_μB": {"Ce": 0.5, "Ni": -0.11}, "spin_polarisation_at_fermi_level_percent": 34, "list_of_orders": [{"order": "parallel spins", "energy_meV_per_magnetic_atom": 0}, {"order": "spins opposed in none of the Ce–Ce pairs at 3.55 Å, none at 3.63 Å and half at 3.98 Å", "energy_meV_per_magnetic_atom": 2.8}, {"order": "spins opposed in none of the Ce–Ce pairs at 3.55 Å, none at 3.63 Å and 1/4 at 3.98 Å", "energy_meV_per_magnetic_atom": 4.2}, {"order": "spins opposed in none of the Ce–Ce pairs at 3.55 Å, none at 3.63 Å and all at 3.98 Å (0.2 μB on Ce)", "energy_meV_per_magnetic_atom": 11.5}, {"order": "spins opposed in all of the Ce–Ce pairs at 3.55 Å, none at 3.63 Å and none at 3.98 Å (0.2 μB on Ce)", "energy_meV_per_magnetic_atom": 11.7}]}, "ground_state": {"method": "r²SCAN", "program": "dft", "energy_above_hull_meV_per_atom": 64}, "notes_on_the_results": {"notes": ["By their coarse meshes of k-points, the list's energies can be several meV off.", "One structure of this formula that might lie lower, Ce₂MgNi₂ (from the Materials Project, space group P2_1/c, with 40 atoms in its primitive cell), went uncalculated, so the energy above the hull may be too low.", "The magnetic order is undecided, since the lowest states are too close to rank with confidence. One of them has opposed spins and no net moment, and the values are for another.", "This is the lowest state found from 13 collinear starts. The list's distances and energies, per Ce, are from rougher runs with fewer k-points, on the structure relaxed from parallel spins. With the full k-points, and relaxed only where that promised a gain, the best other state (spins opposed in none of the pairs at 3.55 Å, half at 3.63 Å and 1/4 at 3.98 Å) lies 3.6 meV per Ce higher. The list leaves out the state without moments, which lies at +12.4."]}}